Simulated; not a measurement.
{"formula": "Cr3P2", "space_group": "Pnma", "property": "band gap", "method": {"name": "HSE06, without phonons or spin–orbit coupling", "program": "dft", "known_error": "In our tests HSE06 closed several narrow gaps, of up to 0.3 eV, and an optical one of 0.75 eV. A zero can also be false where the real crystal has a lower symmetry."}, "notes": ["The run keeps the crystal's symmetry, so it could miss a gap that needs orbitals or charges to order.", "The remaining notes are on the crystal's structure and ground state.", "r²SCAN puts the magnetic metals Cr, Fe and Co too low in energy beside many of their compounds, so one that has been made can seem unstable, most of all where that element is among its competing phases.", "r²SCAN can give a metal moments that are too large, or that the real one lacks, and can choose the wrong order.", "r²SCAN's large moments on Cr made several metals' volumes over 5% too large in our tests."], "values": {"band_gap_eV": 0.0}, "structure": {"cell": {"a": 9.107, "b": 3.341, "c": 9.076}, "sites": [["Cr", "4c", 0.0462, 0.25, 0.1337], ["Cr", "4c", 0.2231, 0.25, 0.7819], ["Cr", "4c", 0.3661, 0.25, 0.0605], ["P", "4c", 0.3159, 0.25, 0.4917], ["P", "4c", 0.4787, 0.25, 0.8239]], "relaxed_in": "r²SCAN", "starting_structure": "a calculated one from the Alexandria database"}, "ground_state": {"method": "r²SCAN", "program": "dft", "energy_above_hull_meV_per_atom": 23, "band_gap_eV": 0.0, "magnetic_order": "antiferromagnetic"}, "notes_on_the_results": {"notes": ["The valence and conduction bands overlap, by at least 0.16 eV."]}, "run_times": {"this_property": ["HSE06 single point with band energies (20 atoms, 72 k-points, bands at 14 k-points, spin-polarised): 3.7 min on 16 vCPUs (AMD EPYC).", "HSE06 single point (20 atoms, 72 k-points, spin-polarised): 1.9 min on 16 vCPUs (AMD EPYC).", "Together these used 89 vCPU-minutes."]}}